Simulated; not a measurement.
{"formula": "LaAsS", "space_group": "Pnma", "property": "relaxed structure and formation energy", "method": {"name": "r²SCAN", "program": "dft", "known_error": "On compounds other than oxides and halides in our tests, it missed measured formation enthalpies by 0.06 eV per atom and volumes by 1.6% on average. Its competing phases and elements may have used any of our builds. Put on one zero, their energies agreed within 0.13 meV per atom in nine of ten, but about one magnetic run in fifty ended in another state."}, "notes": ["A learned potential took the relaxation's first steps, and DFT finished it. No distortion of lower symmetry was looked for, except any that an order of spins or orbitals brings, so the crystal may be unstable against one.", "The hull is built from a list of measured and predicted phases of these elements, in the same method. Most of those were relaxed by a learned potential and then loosely by DFT, which in a few left the potential's cell as it was.", "The relaxed crystal is itself among the listed phases, one from the Materials Project."], "caution": "Some of these results are doubtful; see the notes after them.", "structure": {"cell": {"a": 17.784, "b": 3.975, "c": 4.083}, "sites": [["La", "4c", 0.1464, 0.25, 0.2305], ["As", "4c", 0.0025, 0.25, 0.6965], ["S", "4c", 0.3142, 0.25, 0.2335]], "relaxed_in": "r²SCAN", "before_relaxation": {"source": "a calculated one from the Materials Project", "space_group": "Pnma", "cell": {"a": 17.788, "b": 3.977, "c": 4.075}, "sites": [["La", "4c", 0.1465, 0.25, 0.2326], ["As", "4c", 0.0025, 0.25, 0.6967], ["S", "4c", 0.3143, 0.25, 0.2356]]}}, "values": {"formation_energy_eV_per_atom": -1.901, "energy_above_hull_meV_per_atom": 0, "cohesive_energy_eV_per_atom": 5.15, "band_gap_eV": 0.0, "states_at_fermi_level_per_eV_per_atom": 0.002, "unenhanced_sommerfeld_coefficient_mJ_per_K2_per_mol_of_atoms": 0.005, "density_g_per_cm3": 5.66, "volume_Å3_per_atom": 24.05, "magnetic_order": "none", "dimensions_of_bonding": 3, "is_polar": false, "nearest_neighbours_Å": {"As–As": 2.56, "La–S": 2.93}, "neighbours": {"La": "5 S (2 at 2.93, 2 at 2.94 and 1 at 2.98 Å) and 4 As (1 at 3.19, 2 at 3.32 and 1 at 3.36 Å)", "As": "2 As at 2.56 Å (102° apart) and 4 La (1 at 3.19, 2 at 3.32 and 1 at 3.36 Å)", "S": "5 La (2 at 2.93, 2 at 2.94 and 1 at 2.98 Å)"}, "shortest_distances_of_other_pairs_Å": {"La–La": 3.97}, "lowest_mixture_of_other_formulas": [{"formula": "La2S3", "space_group": "Pnma", "share_of_atoms": 0.556, "formation_energy_eV_per_atom": -2.517, "structure_is_from": "the Materials Project"}, {"formula": "LaAs2", "space_group": "P2_1/c", "share_of_atoms": 0.333, "formation_energy_eV_per_atom": -1.237, "structure_is_from": "the Materials Project"}, {"formula": "As", "share_of_atoms": 0.111}], "energy_above_that_mixture_meV_per_atom": -90}, "notes_on_the_results": {"notes": ["The states at the Fermi level are averaged over about 0.1 eV. The mesh of k-points doesn't resolve so few, so they and the Sommerfeld coefficient are only rough.", "Through its 4 As and 5 S, La shares faces with 4 La, edges with 8 La, and corners with 4 La.", "The formation energy is relative to double hcp La, black As (not its usual form) and orthorhombic S₈.", "Learned potentials relaxed some other structures of this formula and put them higher, and DFT didn't calculate them, so one may still be lower. The nearest is in space group P4/nmm, and is estimated to lie about 35 meV per atom higher.", "No moments survive from a start with parallel spins.", "Any gap is under 0.05 eV, as the valence and conduction bands touch or nearly do. They are at most 0.03 eV apart.", "Its bands, in r²SCAN, touch or overlap only slightly, and that functional can close a real gap."]}, "run_times": {"relaxation_and_ground_state": ["r²SCAN single point, 3 runs (12 atoms): from 14 s (32 k-points, spin-polarised) to 22 s (192 k-points) on 4 vCPUs (AMD EPYC), summing to 53 s.", "r²SCAN relaxation (12 atoms, 64 k-points, 7 steps): 9 s on 16 vCPUs (AMD EPYC).", "r²SCAN single point with band energies, 3 runs (12 atoms, 84 k-points): from 8 s (bands at 73 k-points) to 25 s (bands at 464 k-points) on 16 vCPUs (AMD EPYC), summing to 42 s.", "r²SCAN single point with band energies, 3 runs (12 atoms, 84 k-points): from 15 s (bands at 29 k-points) to 21 s (bands at 39 k-points) on 4 vCPUs (AMD EPYC), summing to 51 s.", "Together these used 21 vCPU-minutes."]}}